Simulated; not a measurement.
{"formula": "La6GeAs2Se3", "space_group": "C2/m", "property": "Bader charges", "method": {"name": "r²SCAN+rVV10, with Bader's analysis of the density", "program": "our DFT code", "known_error": "In our tests on over 100 crystals, our DFT code's and VASP's mean charges of an element differed by 0.01 e in the median, and by about 0.3 e at most, in perchlorates, where our DFT code's match a calculation with all the electrons."}, "notes": ["Sites are numbered by element in the order of the structure's list, and are given only where an element's atoms differ by 0.05 e or more.", "A Bader charge is not an oxidation state: in a salt it's usually smaller, and in an alloy it also counts how the atoms share the space.", "Our own script averages the atoms' charges, and gives any maximum of the density on a bond between two like atoms of a non-metal or metalloid to those atoms.", "Electrons between the atoms, as in an electride, count as an atom's unless the density has a maximum there."], "structure": {"cell": {"a": 18.962, "b": 4.347, "c": 8.706, "beta": 103.35}, "sites": [["La", "4i", 0.1637, 0, 0.087], ["La", "4i", 0.1684, 0, 0.5783], ["La", "4i", 0.4984, 0, 0.7565], ["Ge", "2a", 0, 0, 0], ["As", "4i", 0.3325, 0, 0.6652], ["Se", "2c", 0, 0, 0.5], ["Se", "4i", 0.3326, 0, 0.1675]], "relaxed_in": "r²SCAN+rVV10", "starting_structure": "a calculated one from the Alexandria database"}, "values": {"mean_charges_e": {"La": 1.61, "Ge": -1.89, "As": -1.76, "Se": -1.42}, "charges_of_unlike_sites_e": {"La1": 1.61, "La2": 1.65, "La3": 1.59}, "mean_basin_volumes_Å3": {"La": 23.4, "Ge": 35.8, "As": 35.0, "Se": 34.3}}, "ground_state": {"method": "r²SCAN+rVV10", "program": "our DFT code", "energy_above_hull_meV_per_atom": 6, "magnetic_order": "none"}, "run_times": {"this_property": ["Our DFT code, r²SCAN+rVV10 single point with Bader charges (12 atoms, 288 k-points): 27 s on 16 vCPUs (AMD EPYC)."]}}